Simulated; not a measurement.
{"formula": "Y4Si2C", "space_group": "C2/m", "property": "relaxed structure and formation energy", "method": {"name": "r²SCAN", "program": "dft", "known_error": "On alloys and other crystals with few anions or none in our tests, it missed measured formation enthalpies by 0.05 eV per atom and volumes by 1.5% on average. Its competing phases and elements may have used any of our builds. Put on one zero, their energies agreed within 0.13 meV per atom in nine of ten, but about one magnetic run in fifty ended in another state."}, "notes": ["A learned potential took the relaxation's first steps, and DFT finished it. No distortion of lower symmetry was looked for, except any that an order of spins or orbitals brings, so the crystal may be unstable against one.", "The hull is built from a list of measured and predicted phases of these elements, in the same method. Most of those were relaxed by a learned potential and then loosely by DFT, which in a few left the potential's cell as it was.", "In our tests the cohesive energies of 22 transition metals missed by 0.4 eV per atom on average, and a compound carries its elements' errors in proportion.", "The states at the Fermi level are averaged over about 0.1 eV.", "A label such as Y1 counts that element's sites, in the structure's order.", "The formation energy is relative to hcp Y (ferromagnetic in r²SCAN, unlike the real metal; the moments lower that metal by about 40 meV per Y atom), diamond Si and graphite.", "Our list of phases has no other structure of this formula, so none was compared.", "r²SCAN can give a metal moments that are too large, or that the real one lacks, and can choose the wrong order."], "caution": "Some of these results are doubtful; see the notes after them.", "structure": {"cell": {"a": 11.693, "b": 3.914, "c": 8.228, "beta": 125.36}, "sites": [["Y", "4i", 0.0835, 0, 0.3513], ["Y", "4i", 0.3385, 0, 0.9234], ["Si", "4i", 0.3849, 0, 0.3463], ["C", "2a", 0, 0, 0]], "relaxed_in": "r²SCAN", "before_relaxation": {"source": "a calculated one from the Alexandria database", "space_group": "C2/m", "cell": {"a": 11.398, "b": 3.966, "c": 8.214, "beta": 124.53}, "sites": [["Y", "4i", 0.0802, 0, 0.3472], ["Y", "4i", 0.3359, 0, 0.9232], ["Si", "4i", 0.3817, 0, 0.3502], ["C", "2a", 0, 0, 0]]}}, "values": {"formation_energy_eV_per_atom": -0.655, "energy_above_hull_meV_per_atom": 71, "cohesive_energy_eV_per_atom": 5.43, "band_gap_eV": 0.0, "states_at_fermi_level_per_eV_per_atom": 0.35, "unenhanced_sommerfeld_coefficient_mJ_per_K2_per_mol_of_atoms": 0.82, "density_g_per_cm3": 4.58, "volume_Å3_per_atom": 21.94, "magnetic_order": "ferromagnetic", "kind_of_order_is_decided_in_this_method": false, "net_moment_μB_per_formula_unit": 2.08, "dimensions_of_bonding": 3, "is_polar": false, "nearest_neighbours_Å": {"Si–Si": 2.4, "Y–C": 2.46}, "neighbours": {"Y1": "1 C at 2.46 Å, 5 Si (4 at 3.02 and 1 at 3.55 Å) and 4 Y (2 at 3.49 and 2 at 3.57 Å)", "Y2": "2 C at 2.53 Å (101° apart), 3 Si (2 at 2.98 and 1 at 3.20 Å) and 7 Y (1 at 3.22, 2 at 3.49 and 4 at 3.57 Å)", "Si": "1 Si at 2.40 Å and 8 Y at 2.98 to 3.55 Å", "C": "6 Y (2 at 2.46 and 4 at 2.53 Å) [CY₆ octahedron, angles 79 to 101°]"}, "lowest_mixture_of_other_formulas": [{"formula": "Y15Si9C", "space_group": "P6_3mc", "share_of_atoms": 0.794, "formation_energy_eV_per_atom": -0.794, "structure_is_by_analogy": true}, {"formula": "Y3C4", "space_group": "P4/mnc", "share_of_atoms": 0.178, "formation_energy_eV_per_atom": -0.475, "structure_is_from": "the Materials Project"}, {"formula": "Y2C", "space_group": "R-3m", "share_of_atoms": 0.029, "formation_energy_eV_per_atom": -0.418, "structure_is_from": "the Materials Project"}], "energy_above_that_mixture_meV_per_atom": 71}, "notes_on_the_results": {"notes": ["A rougher run with slight opposed spins ended close enough in energy to parallel spins that those may not be the lowest, so the kind of order isn't decided."]}, "run_times": {"relaxation_and_ground_state": ["The learned potential PET-MAD, first guess at the structure, which DFT may not use (7 atoms): 15 s on 4 vCPUs (AMD EPYC).", "r²SCAN single point, 7 runs (7 atoms): from 7 s (225 k-points, light settings) to 18 s (225 k-points, spin-polarised, light settings) on 4 vCPUs, summing to 84 s.", "r²SCAN single point, 6 runs: from 7 s (7 atoms, 576 k-points) to 13 s (14 atoms, 120 k-points, spin-polarised, light settings) on 16 vCPUs (AMD EPYC), summing to 54 s.", "r²SCAN relaxation, 2 runs (7 atoms, 7 steps): 10 s (288 k-points) and 13 s (240 k-points, spin-polarised) on 16 vCPUs (AMD EPYC).", "r²SCAN single point with band energies (7 atoms, 540 k-points, bands at 377 k-points, spin-polarised): 17 s on 16 vCPUs (AMD EPYC).", "Together these used 32 vCPU-minutes."]}}